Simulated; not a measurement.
{"material": "amorphous Hf₃₇La₃₁Al₂₅Zr₇ oxide", "nominal_atomic_percent": {"Al": 9.19, "Hf": 13.6, "La": 11.4, "O": 63.24, "Zr": 2.57}, "how_its_cells_were_made": "The learned potential PET-MAD-S 1.6 cooled 6 melts of about 99 atoms (starting temperature 4400 to 4500 K) at 96 to 99 K/ps, with its pressure corrected to DFT's, to 45% of their starting temperature, and then to 300 K in a few ps. VASP, in r²SCAN+rVV10 without spin, then relaxed each glass's atoms and volume at 0 K. Springs kept the hot anions from pairing. So fast a quench leaves more disorder than a real glass has, and the composition may really crystallise or unmix.", "cell": "Number 3 of 6. One cell's values scatter about the glass's.", "atoms_in_the_cell": {"Al": 9, "Hf": 13, "La": 11, "O": 62, "Zr": 3}, "structure": {"method": "A learned potential's quench, last relaxed in r²SCAN+rVV10 by our DFT code.", "cubic_cell_side_angstrom": 11.097, "positions_angstrom": {"Al": [[1.84, 10.21, 4.62], [5.54, 2.27, 6.0], [5.85, 9.01, 9.7], [1.08, 2.69, 9.05], [7.24, 5.14, 6.32], [3.38, 9.94, 2.45], [0.73, 10.76, 7.71], [3.39, 1.94, 3.68], [5.33, 7.58, 0.98]], "Hf": [[9.76, 9.42, 5.25], [2.19, 1.22, 0.76], [8.79, 6.49, 3.79], [6.53, 3.6, 3.22], [8.17, 8.52, 1.49], [10.5, 6.04, 6.86], [0.72, 4.21, 3.76], [4.56, 5.43, 10.1], [9.92, 1.51, 10.21], [2.76, 9.36, 10.64], [3.16, 4.55, 1.84], [7.75, 6.56, 9.36], [7.25, 3.14, 10.69]], "La": [[2.9, 4.39, 6.48], [4.43, 6.95, 3.85], [0.8, 7.87, 2.24], [7.99, 10.88, 8.07], [10.52, 8.5, 9.83], [9.79, 0.59, 2.43], [2.96, 8.15, 7.29], [8.91, 2.58, 5.34], [6.67, 10.87, 4.28], [9.87, 4.59, 1.02], [4.59, 1.54, 9.22]], "O": [[3.83, 8.56, 1.28], [7.8, 9.42, 6.01], [2.77, 8.9, 3.79], [5.0, 1.87, 4.36], [1.49, 9.92, 9.11], [3.82, 0.09, 11.08], [8.18, 4.54, 3.83], [10.91, 3.28, 10.1], [8.22, 4.86, 10.2], [8.87, 2.22, 0.67], [7.09, 6.53, 5.17], [6.3, 7.68, 2.46], [10.67, 5.84, 3.2], [8.93, 4.73, 6.6], [7.55, 1.87, 3.53], [8.18, 1.97, 9.2], [0.25, 9.73, 4.02], [3.38, 2.38, 1.93], [0.87, 6.91, 8.03], [9.56, 10.69, 9.77], [7.68, 10.63, 1.88], [8.71, 8.59, 3.59], [0.21, 1.07, 0.66], [10.16, 9.06, 1.25], [5.82, 7.03, 10.28], [2.57, 0.37, 3.63], [1.16, 3.88, 1.8], [0.61, 4.86, 5.72], [6.24, 9.06, 0.34], [2.38, 1.97, 10.01], [6.96, 4.01, 1.38], [4.73, 4.56, 3.27], [8.42, 7.91, 10.64], [2.33, 5.95, 2.98], [1.86, 10.32, 6.37], [1.96, 10.26, 1.33], [6.13, 10.81, 9.62], [10.9, 6.1, 10.78], [5.88, 1.79, 0.19], [2.42, 3.22, 4.38], [9.3, 7.0, 8.23], [9.18, 0.2, 4.74], [6.46, 3.74, 5.68], [5.54, 3.79, 9.61], [8.66, 6.57, 1.84], [1.48, 4.18, 8.29], [10.02, 7.3, 5.45], [1.7, 7.7, 10.81], [4.49, 5.97, 1.02], [4.99, 8.78, 5.86], [10.51, 2.72, 3.69], [4.95, 10.73, 2.55], [4.15, 8.93, 9.26], [4.23, 2.47, 7.1], [6.97, 8.6, 8.44], [6.57, 6.05, 7.67], [6.76, 1.07, 6.39], [2.81, 4.67, 10.86], [0.31, 1.32, 8.23], [3.37, 6.16, 8.74], [10.35, 9.93, 7.16], [3.54, 6.46, 5.9]], "Zr": [[1.43, 5.74, 9.73], [5.94, 11.05, 0.81], [6.58, 7.96, 6.55]]}}, "density": {"method": "The volume that VASP's r²SCAN+rVV10 gave after the learned potential's quench.", "known_error": "It was 4% from the measured density (root mean square) in 45 oxide glasses and dense films.", "g_per_cm3": 6.51}, "thermal_conductivity": {"method": "Calculated by the harmonic theory of Allen and Feldman, in r²SCAN+rVV10 without spin, by our plane-wave PAW DFT code. That relaxed the cell's atoms again at its volume, to 0.003 eV/Å, and found its force constants by perturbation theory, at 500 eV and Γ. They were interpolated to 4×4×4 wavevectors, with the long-ranged forces of the Born charges. A mode's diffusivity sums its couplings to the others by the heat flux, and we gave that sum's delta function a Gaussian's standard deviation of 1.1 meV, which is four spacings of the lower half of the modes. The modes have Bose–Einstein statistics, and the structure is frozen at every temperature. Anharmonicity, the long free paths of sound waves, any electrons' heat and a film's interfaces are left out.", "known_error": "It usually reads low, and it failed its check on films. For about 55 bulk oxide glasses at room temperature, it gave a median 0.8 of the measured value, and 0.65 to 1.1 for eight in ten. About a quarter of those were measured as diffusivities, which we multiplied by our own heat capacities. For 19 oxide and nitride films the median was 0.8 too, but that range was 0.5 to 1.6, and it predicted the changes between one laboratory's films no better than assuming none. In–Zn and In–Ga–Zn oxides read 0.45 to 0.75, and no oxide of Hf or Zr could be checked. Other temperatures are nearly unchecked, and the cold values can be much lower still, as Si₃N₄'s was at 100 K.", "cautions": ["Some of these results are doubtful; see the notes after them."], "at_300_k_w_per_m_k": 0.747, "along_x_y_and_z_at_300_k_w_per_m_k": [0.728, 0.759, 0.755], "by_temperature_w_per_m_k": {"100 K": 0.375, "150 K": 0.515, "200 K": 0.619, "250 K": 0.694, "300 K": 0.747, "400 K": 0.814, "500 K": 0.852, "600 K": 0.874}, "notes_on_the_results": {"cautions": ["In this cell, some interpolated modes away from Γ are imaginary, and are left out."]}}, "dielectric_response": {"method": "Perturbation theory in r²SCAN+rVV10 by our DFT code, on a shifted 2×2×2 mesh, with the ions' part from the harmonic modes at Γ. One soft mode can dominate that part in a cell.", "known_error": "These weren't themselves checked against measurements. In 356 oxide cells both constants were a median 2% above those of a method in VASP, whose static constant erred by about 25% against measured oxides. That one was 1.6 to 1.8 times too high for five of nine films with much La or Zr, and only 0.4 to 0.6 of the four highest measured constants, those of Nb₂O₅, SrTa₂O₆, LaLuO₃ and a bismuth borate.", "electronic_dielectric_constant": 3.85, "static_dielectric_constant": 19.1, "mean_born_charges_e": {"Al": 2.79, "Hf": 4.75, "La": 4.12, "O": -2.36, "Zr": 4.68}}, "run_times": ["r²SCAN+rVV10 relaxation, perturbation theory with a field and Allen–Feldman sums in our DFT code (98 atoms): 696 s on 16 vCPUs (AMD EPYC)."]}